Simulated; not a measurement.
{"series": "Ions by the loss of Br from HfCl₃₋ₙBrₙ, in the gas", "what_changes": "the number of Cl ligands that Br replaces, n", "about": "These values are gathered from the members' own records, and the series may have further members that aren't given here. A pair of members is compared in the methods that have both. The methods disagree on it if two put it in opposite orders, each by more than any stated margin, and it's otherwise too close to tell if one is within that margin. Signs are counted likewise. A percentage is null where the mean size is within the margin. Agreement between methods doesn't show that they're right.", "quantities": [{"quantity": "the threshold at 0 K of dissociative attachment, with the electron on what is lost, in eV", "methods_and_checks": ["A threshold is the least energy that an electron has to bring for the parts at rest, with no barrier or resonance calculated, and a negative one means that the step gives out energy. Single points in PySCF, in a triple-zeta basis with diffuse functions (quadruple zeta for CCSD(T)), on ωB97X-D3(BJ) structures, with a shared spin–orbit shift and, unless the value is vertical, zero-point energy. A member may never have been made. Each ion has the lowest form that any start reached. Other isomers weren't searched for, and may lie lower. Thresholds of attachment aren't checked against measurements."], "members": [{"member": "e⁻ + HfCl2Br → HfCl2 + Br⁻", "note": "In the reference determinant of CCSD(T), HfCl2 is a mixture of spins (⟨S²⟩ is 0.51, against 0.00 for a pure singlet), which makes CCSD(T) and B2GP-PLYP-D3(BJ) less sure.", "ωB97M-V": 1.04, "PBE0-D3(BJ)": 1.31, "r²SCAN-D4": 1.42, "B2GP-PLYP-D3(BJ)": 1.33, "CCSD(T)": 1.15}, {"member": "e⁻ + HfClBr2 → HfClBr + Br⁻", "note": "In ωB97M-V, HfClBr is a mixture of spins (⟨S²⟩ is 0.17, against 0.00 for a pure singlet), and no energy is corrected for that.", "ωB97M-V": 1.04, "PBE0-D3(BJ)": 1.3, "r²SCAN-D4": 1.42, "B2GP-PLYP-D3(BJ)": 1.33, "CCSD(T)": 1.15}, {"member": "e⁻ + HfBr3 → HfBr2 + Br⁻", "note": "In ωB97M-V, HfBr2 is a mixture of spins (⟨S²⟩ is 0.19, against 0.00 for a pure singlet), and no energy is corrected for that.", "ωB97M-V": 1.05, "PBE0-D3(BJ)": 1.3, "r²SCAN-D4": 1.41, "B2GP-PLYP-D3(BJ)": 1.32, "CCSD(T)": 1.16}], "agreement": {"margin": 0.05, "all methods": {"on_each_member's_sign": {"agree": 3, "disagree": 0}, "on_each_pair's_order": {"agree": 0, "disagree": 0, "too_close_to_tell": 3}}, "PBE0-D3(BJ) against ωB97M-V": {"on_each_member's_sign": {"agree": 3, "disagree": 0}, "on_each_pair's_order": {"agree": 0, "disagree": 0, "too_close_to_tell": 3}, "mean_difference": 0.26, "mean_absolute_difference_as_percent_of_the_mean_size": 24.9, "mean_absolute_difference_in_changes_between_members_as_percent_of_their_mean_size": null}, "r²SCAN-D4 against ωB97M-V": {"on_each_member's_sign": {"agree": 3, "disagree": 0}, "on_each_pair's_order": {"agree": 0, "disagree": 0, "too_close_to_tell": 3}, "mean_difference": 0.373, "mean_absolute_difference_as_percent_of_the_mean_size": 35.8, "mean_absolute_difference_in_changes_between_members_as_percent_of_their_mean_size": null}, "B2GP-PLYP-D3(BJ) against ωB97M-V": {"on_each_member's_sign": {"agree": 3, "disagree": 0}, "on_each_pair's_order": {"agree": 0, "disagree": 0, "too_close_to_tell": 3}, "mean_difference": 0.283, "mean_absolute_difference_as_percent_of_the_mean_size": 27.2, "mean_absolute_difference_in_changes_between_members_as_percent_of_their_mean_size": null}, "CCSD(T) against ωB97M-V": {"on_each_member's_sign": {"agree": 3, "disagree": 0}, "on_each_pair's_order": {"agree": 0, "disagree": 0, "too_close_to_tell": 3}, "mean_difference": 0.11, "mean_absolute_difference_as_percent_of_the_mean_size": 10.5, "mean_absolute_difference_in_changes_between_members_as_percent_of_their_mean_size": null}}}, {"quantity": "the threshold at 0 K of dissociative ionisation, in eV", "methods_and_checks": ["A threshold is the least energy that an electron has to bring for the parts at rest, with no barrier or resonance calculated, and a negative one means that the step gives out energy. Single points in PySCF, in a triple-zeta basis with diffuse functions (quadruple zeta for CCSD(T)), on ωB97X-D3(BJ) structures, with a shared spin–orbit shift and, unless the value is vertical, zero-point energy. A member may never have been made. Each ion has the lowest form that any start reached. Other isomers weren't searched for, and may lie lower. The check that follows covers only the members that are marked as within it. On 16 measured thresholds of dissociative ionisation (of halomethanes, three hydrides and three carbonyls), ωB97M-V is off by a mean of 0.25 eV (2.1%), which passes the limit of 3% that was set beforehand, as do its trends."], "members": [{"member": "e⁻ + HfCl2Br → HfCl2⁺ + Br + 2 e⁻", "ωB97M-V": 11.94, "PBE0-D3(BJ)": 11.97, "r²SCAN-D4": 12.1, "B2GP-PLYP-D3(BJ)": 12.03, "CCSD(T)": 12.02}, {"member": "e⁻ + HfClBr2 → HfClBr⁺ + Br + 2 e⁻", "ωB97M-V": 11.89, "PBE0-D3(BJ)": 11.91, "r²SCAN-D4": 12.03, "B2GP-PLYP-D3(BJ)": 11.95, "CCSD(T)": 11.97}, {"member": "e⁻ + HfBr3 → HfBr2⁺ + Br + 2 e⁻", "ωB97M-V": 11.85, "PBE0-D3(BJ)": 11.85, "r²SCAN-D4": 11.98, "B2GP-PLYP-D3(BJ)": 11.88, "CCSD(T)": 11.92}], "agreement": {"margin": 0.05, "all methods": {"on_each_member's_sign": {"agree": 3, "disagree": 0}, "on_each_pair's_order": {"agree": 1, "disagree": 0, "too_close_to_tell": 2}}, "PBE0-D3(BJ) against ωB97M-V": {"on_each_member's_sign": {"agree": 3, "disagree": 0}, "on_each_pair's_order": {"agree": 1, "disagree": 0, "too_close_to_tell": 2}, "mean_difference": 0.0167, "mean_absolute_difference_as_percent_of_the_mean_size": 0.1, "mean_absolute_difference_in_changes_between_members_as_percent_of_their_mean_size": 33.3}, "r²SCAN-D4 against ωB97M-V": {"on_each_member's_sign": {"agree": 3, "disagree": 0}, "on_each_pair's_order": {"agree": 1, "disagree": 0, "too_close_to_tell": 2}, "mean_difference": 0.143, "mean_absolute_difference_as_percent_of_the_mean_size": 1.2, "mean_absolute_difference_in_changes_between_members_as_percent_of_their_mean_size": 33.3}, "B2GP-PLYP-D3(BJ) against ωB97M-V": {"on_each_member's_sign": {"agree": 3, "disagree": 0}, "on_each_pair's_order": {"agree": 1, "disagree": 0, "too_close_to_tell": 2}, "mean_difference": 0.06, "mean_absolute_difference_as_percent_of_the_mean_size": 0.5, "mean_absolute_difference_in_changes_between_members_as_percent_of_their_mean_size": 66.7}, "CCSD(T) against ωB97M-V": {"on_each_member's_sign": {"agree": 3, "disagree": 0}, "on_each_pair's_order": {"agree": 1, "disagree": 0, "too_close_to_tell": 2}, "mean_difference": 0.0767, "mean_absolute_difference_as_percent_of_the_mean_size": 0.6, "mean_absolute_difference_in_changes_between_members_as_percent_of_their_mean_size": 11.1}}}, {"quantity": "the threshold at 0 K of dissociative attachment, with the electron on what remains, in eV", "methods_and_checks": ["A threshold is the least energy that an electron has to bring for the parts at rest, with no barrier or resonance calculated, and a negative one means that the step gives out energy. Single points in PySCF, in a triple-zeta basis with diffuse functions (quadruple zeta for CCSD(T)), on ωB97X-D3(BJ) structures, with a shared spin–orbit shift and, unless the value is vertical, zero-point energy. A member may never have been made. Each ion has the lowest form that any start reached. Other isomers weren't searched for, and may lie lower. Thresholds of attachment aren't checked against measurements."], "members": [{"member": "e⁻ + HfCl2Br → HfCl2⁻ + Br", "ωB97M-V": 3.02, "PBE0-D3(BJ)": 3.29, "r²SCAN-D4": 3.51, "B2GP-PLYP-D3(BJ)": 3.21, "CCSD(T)": 3.06}, {"member": "e⁻ + HfClBr2 → HfClBr⁻ + Br", "ωB97M-V": 2.97, "PBE0-D3(BJ)": 3.25, "r²SCAN-D4": 3.47, "B2GP-PLYP-D3(BJ)": 3.17, "CCSD(T)": 3.02}, {"member": "e⁻ + HfBr3 → HfBr2⁻ + Br", "ωB97M-V": 2.93, "PBE0-D3(BJ)": 3.21, "r²SCAN-D4": 3.44, "B2GP-PLYP-D3(BJ)": 3.13, "CCSD(T)": 2.97}], "agreement": {"margin": 0.05, "all methods": {"on_each_member's_sign": {"agree": 3, "disagree": 0}, "on_each_pair's_order": {"agree": 1, "disagree": 0, "too_close_to_tell": 2}}, "PBE0-D3(BJ) against ωB97M-V": {"on_each_member's_sign": {"agree": 3, "disagree": 0}, "on_each_pair's_order": {"agree": 1, "disagree": 0, "too_close_to_tell": 2}, "mean_difference": 0.277, "mean_absolute_difference_as_percent_of_the_mean_size": 9.3, "mean_absolute_difference_in_changes_between_members_as_percent_of_their_mean_size": 11.1}, "r²SCAN-D4 against ωB97M-V": {"on_each_member's_sign": {"agree": 3, "disagree": 0}, "on_each_pair's_order": {"agree": 1, "disagree": 0, "too_close_to_tell": 2}, "mean_difference": 0.5, "mean_absolute_difference_as_percent_of_the_mean_size": 16.8, "mean_absolute_difference_in_changes_between_members_as_percent_of_their_mean_size": 22.2}, "B2GP-PLYP-D3(BJ) against ωB97M-V": {"on_each_member's_sign": {"agree": 3, "disagree": 0}, "on_each_pair's_order": {"agree": 1, "disagree": 0, "too_close_to_tell": 2}, "mean_difference": 0.197, "mean_absolute_difference_as_percent_of_the_mean_size": 6.6, "mean_absolute_difference_in_changes_between_members_as_percent_of_their_mean_size": 11.1}, "CCSD(T) against ωB97M-V": {"on_each_member's_sign": {"agree": 3, "disagree": 0}, "on_each_pair's_order": {"agree": 1, "disagree": 0, "too_close_to_tell": 2}, "mean_difference": 0.0433, "mean_absolute_difference_as_percent_of_the_mean_size": 1.5, "mean_absolute_difference_in_changes_between_members_as_percent_of_their_mean_size": 11.1}}}]}